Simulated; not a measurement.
{"formula": "PdSe2", "space_group": "Pa-3", "property": "phonon spectrum", "method": {"name": "harmonic phonons by finite displacements in r²SCAN", "program": "The DFT code for the forces and phonopy 4.13 for the interpolation, with our own scripts for the force constants and sums", "known_error": "In our tests on crystals that r²SCAN makes metals without moments, the entropy at 298 K was typically 2% from the measured one and at worst 13% too low (13 crystals), the highest optical frequency at Γ, without any longitudinal shift, typically 4% and at worst 14% (14), and the zone's boundary wasn't tested."}, "notes": ["The force constants are from frozen waves at 4 distinct wavevectors, on a superlattice that is at least 12 Å across.", "The electrons are smeared by 0.15 eV, which weakens any anomaly that comes from the Fermi surface.", "The sums over the modes are given whether or not the crystal survives to each temperature, and leave out anharmonicity, thermal expansion and the electrons' part.", "The k-points can move a metal's low modes far: in our tests a denser mesh raised one by half in one metal, and made a large imaginary one real in another.", "An instability that the Fermi surface causes between the calculated wavevectors could be missed, as could a weak one to a uniform strain.", "The Debye temperature is that of a Debye spectrum with the same mean frequency, and can lie far from the usual one, which rests on the sound waves.", "The dispersion's lines are in the reciprocal axes of the conventional cell, and run from Γ up to the wave that doubles the primitive cell. A point with * is interpolated, which is least sure for the lowest branches, and can make a real mode imaginary."], "caution": "The crystal's structure or ground state is in some doubt; see the notes after the results.", "values": {"has_imaginary_modes": false, "highest_frequency_cm-1": 236, "optical_frequencies_at_gamma_cm-1": [73, 73, 73, 82, 82, 84, 93, 93, 93, 124, 124, 124, 134, 134, 136, 136, 136, 138, 140, 140, 140, 159, 159, 168, 168, 168, 169, 169, 169, 213, 229, 229, 229], "frequencies_at_zone_boundary_cm-1": {"X": [48, 48, 50, 50, 81, 81, 90, 90, 91, 91, 98, 98, 105, 105, 113, 113, 137, 137, 143, 143, 146, 146, 154, 154, 154, 154, 157, 157, 163, 163, 175, 175, 227, 227, 232, 232], "M": [68, 68, 68, 68, 79, 79, 79, 79, 95, 95, 95, 95, 106, 106, 106, 106, 119, 119, 119, 119, 148, 148, 148, 148, 162, 162, 162, 162, 167, 167, 167, 167, 232, 232, 232, 232], "R": [84, 84, 84, 84, 87, 87, 87, 87, 88, 88, 88, 88, 91, 91, 91, 91, 115, 115, 115, 115, 151, 151, 151, 151, 159, 159, 159, 159, 164, 164, 164, 164, 236, 236, 236, 236]}, "dispersion_cm-1": {"(ζ, 0, 0)": {"ζ = 0": [0, 0, 0, 73, 73, 73, 82, 82, 84, 93, 93, 93, 124, 124, 124, 134, 134, 136, 136, 136, 138, 140, 140, 140, 159, 159, 168, 168, 168, 169, 169, 169, 213, 229, 229, 229], "ζ = 1/4*": [26, 26, 53, 66, 72, 75, 81, 82, 86, 89, 94, 97, 110, 122, 122, 129, 130, 136, 139, 140, 142, 145, 148, 148, 155, 158, 159, 162, 166, 168, 172, 173, 219, 230, 231, 231], "ζ = 1/2": [48, 48, 50, 50, 81, 81, 90, 90, 91, 91, 98, 98, 105, 105, 113, 113, 137, 137, 143, 143, 146, 146, 154, 154, 154, 154, 157, 157, 163, 163, 175, 175, 227, 227, 232, 232]}, "(ζ, ζ, 0)": {"ζ = 0": [0, 0, 0, 73, 73, 73, 82, 82, 84, 93, 93, 93, 124, 124, 124, 134, 134, 136, 136, 136, 138, 140, 140, 140, 159, 159, 168, 168, 168, 169, 169, 169, 213, 229, 229, 229], "ζ = 1/4*": [36, 40, 66, 70, 74, 75, 77, 80, 89, 89, 94, 96, 110, 112, 120, 122, 128, 130, 139, 139, 146, 147, 149, 150, 152, 158, 158, 163, 164, 170, 170, 172, 223, 231, 231, 232], "ζ = 1/2": [68, 68, 68, 68, 79, 79, 79, 79, 95, 95, 95, 95, 106, 106, 106, 106, 119, 119, 119, 119, 148, 148, 148, 148, 162, 162, 162, 162, 167, 167, 167, 167, 232, 232, 232, 232]}, "(ζ, ζ, ζ)": {"ζ = 0": [0, 0, 0, 73, 73, 73, 82, 82, 84, 93, 93, 93, 124, 124, 124, 134, 134, 136, 136, 136, 138, 140, 140, 140, 159, 159, 168, 168, 168, 169, 169, 169, 213, 229, 229, 229], "ζ = 1/4*": [45, 45, 70, 73, 73, 82, 83, 83, 83, 89, 94, 94, 109, 109, 114, 121, 121, 126, 134, 134, 145, 148, 148, 154, 154, 154, 162, 163, 163, 167, 170, 170, 226, 232, 233, 233], "ζ = 1/2": [84, 84, 84, 84, 87, 87, 87, 87, 88, 88, 88, 88, 91, 91, 91, 91, 115, 115, 115, 115, 151, 151, 151, 151, 159, 159, 159, 159, 164, 164, 164, 164, 236, 236, 236, 236]}}, "density_of_states": {"bin_width_cm-1": 20, "percent_of_modes": [0, 1, 4, 10, 18, 11, 9, 18, 16, 0, 0, 11]}, "mean_frequency_cm-1": 131, "mean_frequency_by_element_cm-1": {"Pd": 111, "Se": 141}, "debye_temperature_of_the_mean_frequency_K": 251, "widest_gap_cm-1": 38, "branch_groups": [{"branches": 32, "range_cm-1": [0, 175], "kinetic_energy_percent": {"Se": 63, "Pd": 37}}, {"branches": 4, "range_cm-1": [213, 236], "kinetic_energy_percent": {"Se": 100}}], "zero_point_energy_meV_per_atom": 24.3, "vibrational_free_energy_meV_per_atom": {"50 K": 24, "100 K": 18, "200 K": -5, "298 K": -40, "600 K": -192, "1000 K": -453}, "vibrational_entropy_J_per_K_mol_atoms": {"50 K": 4.9, "100 K": 14.9, "200 K": 29.5, "298 K": 38.9, "600 K": 56.0, "1000 K": 68.7}, "isochoric_heat_capacity_J_per_K_mol_atoms": {"50 K": 9.9, "100 K": 18.5, "200 K": 23.0, "298 K": 24.0, "600 K": 24.7, "1000 K": 24.9}, "isochoric_specific_heat_at_298_K_J_per_g_K": 0.273, "mean_on_site_force_constant_N_per_m": {"Pd": 85, "Se": 105}, "rms_displacement_along_one_axis_at_298_K_Å": {"Pd": 0.095, "Se": 0.095}, "rms_displacement_along_one_axis_at_0_K_Å": {"Pd": 0.041, "Se": 0.043}}, "measured": ["Measured on PdSe2 (orthorhombic puckered pentagonal layered, Pbca): highest zone-centre phonon 271.5 cm⁻¹ (300 K, Raman)."], "structure": {"cell": {"a": 6.237}, "sites": [["Pd", "4a", 0, 0, 0], ["Se", "8c", 0.3893, 0.3893, 0.3893]], "relaxed_in": "r²SCAN", "starting_structure": "a calculated one from the Materials Cloud three-dimensional crystals database, as copied in the data set Massive Atomic Diversity"}, "ground_state": {"method": "r²SCAN", "program": "dft", "energy_above_hull_meV_per_atom": 43, "magnetic_order": "none"}, "notes_on_the_results": {"notes": ["The zone's boundary is listed only where a wave doubles the cell. The softest mode there has 57% of its kinetic energy on Se and 43% on Pd, and moves the atoms mostly across the wavevector.", "The remaining notes are on the crystal's structure and ground state.", "The crystal lies 43 meV per atom above another structure of this formula, a measured one (COD 1539273) in space group Pbca."]}, "run_times": {"this_property": ["r²SCAN single point (12 atoms, 432 k-points): 24 s on 4 vCPUs (AMD EPYC).", "r²SCAN single point, 16 runs: from 37 s (12 atoms, 432 k-points) to 2.3 min (24 atoms, 216 k-points) on 16 vCPUs (AMD EPYC), summing to 25 min.", "phonopy, phonon spectrum and thermal properties from given force constants (12 atoms): 2 s on 4 vCPUs (Intel Xeon).", "phonopy, phonon density of states from given force constants (12 atoms): 1 s on 4 vCPUs (Intel Xeon).", "phonopy, phonon dispersion from given force constants (12 atoms): 1 s on 4 vCPUs (Intel Xeon).", "Together these used 6.7 vCPU-hours."]}}